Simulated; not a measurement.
{"formula": "Li3BO3", "space_group": "P2_1/c", "property": "point defect", "of": {"defect": "Co on Li's site", "site": ["Li", "4e", 0.0087, 0.2324, 0.4826]}, "method": {"name": "DD-RSH-CAM supercell at one k-point, with the atoms held where r²SCAN left them after a search in PBEsol, and corrected for its size", "program": "VASP 6.6.1, with our DFT code for the band gap and the permittivities, and pydefect 0.10.1 for the correction", "known_error": "Only four levels of V to Ni in semiconductors were checked, which were 0.5 eV from measured ones on average and up to 1.2."}, "notes": ["Where Co has a partly filled d or f shell, its levels are less sure, since its structures and spins come from semilocal functionals, and a hybrid too can misplace such a shell.", "Only the nearest neighbours are listed, so longer bonds may be left out.", "The remaining notes are on the crystal's structure and ground state.", "The gap in r²SCAN is typically 20 to 30% too narrow, by our tests."], "caution": "Some of these results are doubtful; see the notes after them.", "values": {"host_band_gap_eV": 10.01, "stable_charges": null, "transition_levels": [{"charges": "+2/+1", "above_valence_band_eV": 0.81, "below_conduction_band_eV": 9.2}, {"charges": "+1/0", "above_valence_band_eV": 7.24, "below_conduction_band_eV": 2.77}, {"charges": "0/-1", "above_valence_band_eV": 8.67, "below_conduction_band_eV": 1.34}, {"charges": "-1/-3", "above_valence_band_eV": null, "below_conduction_band_eV": null}]}, "structure": {"cell": {"a": 3.24, "b": 9.143, "c": 8.272, "beta": 101}, "sites": [["Li", "4e", 0.0087, 0.2324, 0.4826], ["Li", "4e", 0.2239, 0.0231, 0.8879], ["Li", "4e", 0.4076, 0.5729, 0.8671], ["B", "4e", 0.302, 0.1861, 0.2458], ["O", "4e", 0.1363, 0.1736, 0.7215], ["O", "4e", 0.2725, 0.0935, 0.1118], ["O", "4e", 0.4728, 0.1375, 0.4015]], "relaxed_in": "r²SCAN", "starting_structure": "a measured one from the Crystallography Open Database"}, "ground_state": {"method": "r²SCAN", "program": "our DFT code", "energy_above_hull_meV_per_atom": 0, "magnetic_order": "none"}, "notes_on_the_results": {"notes": ["Charges from +4 to −4 were calculated, in a supercell of 112 atoms whose images lie 9.5 Å apart. There, at one mean-value k-point, away from Γ, VASP relaxed 50 defect structures with PBEsol, and then, with r²SCAN, the best at each charge that the defect held. A relaxation stops, often at its first step in the second functional, once it is predicted to gain under 4 meV more in the first or 8 meV in the second, and that gain is counted. One that runs out of steps may have up to 50 meV left. The size correction (after Kumagai and Oba) uses a static permittivity of 5.3 to 8.5 by axis. Of three sites it is on the one that is lowest at a charge of +2, by 0.82 and 1.07 eV in PBEsol. Its other charges were started only there, and on another site its levels may differ.", "VASP then ran DD-RSH-CAM on eight of the defect's structures and on the perfect cell, with the atoms held. Those are the states that were stable in r²SCAN or might become so, with any other spin that lay lowest in PBEsol but that neither of the two could hold, and the hybrid hasn't tested any other charge. The valence-band top is the perfect cell's highest level, moved by r²SCAN's step from its k-point to the true top, and the gap of 10.0 eV is DD-RSH-CAM's by our DFT code. DD-RSH-CAM's share of exact exchange falls from 100% at short range to 39% at long range, which is the inverse of the crystal's electronic permittivity, and is half way between at 0.3 Å.", "At a charge of −2 it was run only without spin, between two states that have spin. So a lower state there may have been missed, and the level that skips it isn't settled.", "As the Fermi level rises through the gap, the defect's charge seems to go from +2 to +1, then 0, then −1, then −3. (+2/+1) lies 0.81 eV above the valence-band top and 9.20 eV below the conduction-band bottom. (+1/0) lies 7.24 eV above the valence-band top and 2.77 eV below the conduction-band bottom. (0/−1) lies 8.67 eV above the valence-band top and 1.34 eV below the conduction-band bottom. (−1/−3) isn't settled, and came out 9.18 eV above the valence-band top and 0.83 eV below the conduction-band bottom. It takes more than one electron at once (negative U), and there the charge −2 lies 0.82 eV higher.", "Counting from the valence-band top, the study from r²SCAN's energies, in HSE06's gap of 7.3 eV, has (+2/+1) at 0.72 eV; (+1/0) at 3.74 eV; (0/−1) at 5.57 eV; (−1/−2) at 6.64 eV. That puts (+2/+1) 6.55 eV, (+1/0) 3.53 eV, (0/−1) 1.70 eV and (−1/−2) 0.63 eV below HSE06's conduction-band bottom.", "At a charge of +2, with two unpaired electrons and 86% of the atoms' spin on one Co, it has 5 O at 1.85 to 1.97 Å and 1 B at 2.37 Å, where Li had 4 O at 1.94 to 2.01 Å and 1 B at 2.33 Å. At a charge of +1, with three unpaired electrons and 94% of the atoms' spin on one Co, it has 4 O at 1.93 to 2.09 Å and 1 B at 2.41 Å, where Li had 4 O at 1.94 to 2.01 Å and 1 B at 2.33 Å. At a charge of 0, with two unpaired electrons and 96% of the atoms' spin on one Co, it has 5 O at 1.97 to 2.31 Å and 1 B at 2.23 Å, where Li had 5 O at 1.94 to 2.43 Å and 2 B at 2.33 to 2.37 Å (of which 1 B is now 2.63 Å away), and lies 0.3 Å off the site. At a charge of −1, with one unpaired electron and 79% of the atoms' spin on one Co, it has 2 O at 1.84 to 1.89 Å and 2 B at 2.05 to 2.18 Å, where Li had 4 O at 1.94 to 2.01 Å and 1 B at 2.33 Å (of which 1 B is now 3.08 Å away and 2 O are now 2.47 to 2.98 Å away), and lies 0.8 Å off the site. At a charge of −3, with one unpaired electron and 78% of the atoms' spin on one Co, it has 2 O at 1.97 to 2.28 Å and 2 B at 1.99 Å, where Li had 5 O at 1.94 to 2.43 Å and 1 B at 2.33 Å (of which 1 B is now 3.41 Å away and 3 O are now 2.99 to 3.09 Å away), and lies 1.0 Å off the site, and one O atom has moved 1.3 Å away from the defect's site.", "At a charge of −3, DD-RSH-CAM leaves a force of 1.0 eV/Å, net of any in the perfect cell, on an atom, so that state might gain up to some tenths of an eV by relaxing.", "In r²SCAN another spin lay about as low at a charge of +2. The hybrid may not have been run with that spin, so such a charge may be more stable than it seems here.", "In the study in r²SCAN, the last hole at a charge of +2 is bound hardly more deeply, if at all, than one that traps itself in the perfect crystal, which gains 0.97 eV with its self-interaction avoided. So it may belong or pass to the host, and that charge may not be stable. In our tests on nine oxides of Zn, Cd or main-group metals, DD-RSH-CAM's gap was always wider than the measured one, by 0.7 eV on average. So this gap may be too wide, and levels may lie nearer one edge or both than is given."]}, "run_times": {"this_property": ["Our DFT code, r²SCAN DFPT permittivity and Born charges with their ground state (28 atoms, 48 k-points, further k-points of its own for the field's response): 13 s on 16 vCPUs (AMD EPYC).", "Our DFT code, RPA@r²SCAN dielectric matrix at one q-point with its ground state (28 atoms, 3 k-points, 1,003 empty bands, 150 eV screening cutoff): 17 s on 16 vCPUs (AMD EPYC).", "Our DFT code, DD-RSH-CAM single point (28 atoms, 20 k-points): 40 s on 16 vCPUs (AMD EPYC).", "Our DFT code, r²SCAN single point (28 atoms, 48 k-points): 10 s on 4 vCPUs (AMD EPYC).", "Our DFT code, HSE06 single point (28 atoms, 20 k-points): 38 s on 16 vCPUs (AMD EPYC).", "Our DFT code, r²SCAN single point with band energies (28 atoms, 108 k-points, bands at 4 k-points): 7 s on 16 vCPUs (AMD EPYC).", "Our DFT code, r²SCAN DFPT Γ-point phonons, permittivity and Born charges with their ground state (28 atoms, 48 k-points, further k-points of its own for the field's response): 37 s on 16 vCPUs (AMD EPYC).", "pydefect, finite-size charge corrections, 63 runs: 2 to 4 s each on 4 vCPUs, summing to 2.5 min.", "Its runs, timed or not, include those on the perfect crystal, and the semilocal search for the defect's structures."]}}